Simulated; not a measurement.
{"formula": "NbV2Ga4", "space_group": "I4/mmm", "property": "electric field gradients and quadrupole couplings", "method": {"name": "r²SCAN", "program": "dft", "known_error": "In our tests on 74 crystals, none a known magnet or with a U, 83 quadrupole couplings lay typically 10% from the measured ones, but small ones can be far off, and in four salts with nearly degenerate d orbitals Fe's Mössbauer splittings were mostly 1.6 to 3 times too large."}, "notes": ["The gradients are for atoms at rest. Vzz is the tensor's principal value of largest size. A coupling is the size of eQVzz/h, for the isotope's tabulated quadrupole moment Q (Stone, IAEA, INDC(NDS)-0833, 2021).", "The gradients are those of the magnetic state, whose order, uneven filling of the orbitals or slight distortion can give a site a gradient or an asymmetry that the structure's symmetry forbids. Where it makes a site's atoms differ, the largest is given. An NQR line leaves out the hyperfine field of that order, which would split it."], "caution": "Some of these results are doubtful; see the notes after them.", "structure": {"cell": {"a": 6.37, "c": 5.167}, "sites": [["Nb", "2a", 0, 0, 0], ["V", "4d", 0, 0.5, 0.25], ["Ga", "8h", 0.3016, 0.3016, 0]], "relaxed_in": "r²SCAN", "starting_structure": "a calculated one from the Alexandria database"}, "values": {"sites": {"Nb": {"Vzz_1e21_V_per_m2": 6.42, "asymmetry": 0.0, "isotope": "93Nb", "quadrupole_coupling_size_MHz": 49.7, "highest_NQR_line_MHz": 8.28}, "V": {"Vzz_1e21_V_per_m2": -3.73, "asymmetry": 0.0, "isotope": "51V", "quadrupole_coupling_size_MHz": 4.69, "highest_NQR_line_MHz": 1.0}, "Ga": {"Vzz_1e21_V_per_m2": -5.85, "asymmetry": 0.54, "Vzz_axis": "at right angles to c", "isotope": "69Ga", "quadrupole_coupling_size_MHz": 24.2, "highest_NQR_line_MHz": 12.7}}}, "ground_state": {"method": "r²SCAN", "program": "dft", "energy_above_hull_meV_per_atom": 0, "magnetic_order": "antiferromagnetic"}, "notes_on_the_results": {"notes": ["By Löwdin's projections, Ga's p orbital along the axis of Vzz holds 0.87 electrons, and the two across it 0.77 each on average. These counts move charge from anions to cations, so they compare only between sites with like neighbours, and to about 0.03 electron. In our tests an imbalance of under 0.2 electron followed the gradient poorly.", "At Nb and V, a coarser mesh of k-points may change the gradient by up to a quarter, or by 0.04 × 10²¹ V/m² where it is small.", "The remaining notes are on the crystal's structure and ground state.", "Only some starts reach its moments, and DFT often gives such a metal moments that the real one lacks, so this one's may not be real."]}, "run_times": {"this_property": ["r²SCAN single point with electric field gradients, 2 runs (14 atoms, spin-polarised): 21 s (432 k-points) and 30 s (864 k-points) on 16 vCPUs (AMD EPYC).", "r²SCAN single point (14 atoms, 432 k-points, spin-polarised): 27 s on 16 vCPUs (AMD EPYC).", "Together these used 21 vCPU-minutes."]}}